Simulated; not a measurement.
{"formula": "Cs3NpF7", "space_group": "Cm", "property": "magnetic ground state among collinear orders", "method": {"name": "r²SCAN+U (U = 1 eV on Np)", "program": "dft", "known_error": "Our tests don't give its error for the magnetic order of a compound of Np or Pu, and it can choose the wrong order, or give one to a crystal that really has none."}, "notes": ["The moments are spins alone, and a site's is that within a sphere whose radius is about 0.4 of its atom's shortest bond.", "The values with spin–orbit coupling rest on a further run, with no atom moved and the spins started along c. All the others leave it out. A small change in an actinide's spin doesn't show that the coupling matters little.", "The moments on neptunium are the spins alone, without the orbital moment, which opposes the spin and is usually as large or larger. The real moments on neptunium, and their order, may be quite different, or they may vanish.", "With spin–orbit coupling a gap in r²SCAN+U is usually too narrow, so it needn't be nearer the real one than the gap without."], "caution": "Some of these results are doubtful; see the notes after them.", "structure": {"cell": {"a": 9.467, "b": 8.974, "c": 7.666, "beta": 124.29}, "sites": [["Cs", "2a", 0, 0, 0], ["Cs", "4b", 0.0001, 0.2611, 0.5079], ["Np", "2a", 0.4579, 0, 0.977], ["F", "2a", 0.1629, 0, 0.7691], ["F", "2a", 0.367, 0, 0.1906], ["F", "2a", 0.6271, 0, 0.8624], ["F", "4b", 0.1262, 0.3291, 0.2117], ["F", "4b", 0.3707, 0.2058, 0.777]], "relaxed_in": "r²SCAN+U (U = 1 eV on Np)", "starting_structure": "a calculated one from the Alexandria database"}, "values": {"magnetic_order": "ferromagnetic", "kind_of_order_is_decided_in_this_method": false, "net_moment_μB_per_formula_unit": 3.0, "magnetisation_T": 0.13, "site_moments_μB": {"Np": 2.61}, "with_spin_orbit": {"sizes_of_spin_moments_μB": {"Np": 2.48}, "net_spin_moment_μB_per_formula_unit": 2.87}, "without_it_on_the_same_k_points": {"sizes_of_spin_moments_μB": {"Np": 2.61}, "net_spin_moment_μB_per_formula_unit": 3.0}}, "ground_state": {"method": "r²SCAN+U", "program": "dft", "energy_above_hull_meV_per_atom": 0}, "notes_on_the_results": {"notes": ["The lowest orders that were compared lie within 1 meV per magnetic atom of each other, so in this method the crystal would order only below about 10 K, if at all, unless other pairs of spins couple more strongly.", "The magnetic order is undecided, since the lowest states are too close to rank with confidence. One of them has opposed spins and no net moment, and the values are for another.", "This is the lowest state found from seven collinear starts. With the full k-points, and relaxed only where that promised a gain, the best other state, in which the share of Np–Np pairs that are opposed is all at 6.52 Å and none at 7.67 Å, lies within 0.1 meV per Np of it.", "The electrons with a U may settle in several states, and this is the lowest that a search found in this cell. A run that starts from free atoms' orbitals, with high parallel spins, ends instead in another insulating state. That lies 12 meV per atom above the lowest state that a search of the orbitals finds, with both on a starting guess that a learned potential had relaxed and DFT hadn't."]}}